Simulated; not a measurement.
{"formula": "BaAlNpO6", "space_group": "P312", "property": "electric field gradients and quadrupole couplings", "method": {"name": "r²SCAN", "program": "dft", "known_error": "In our tests on 74 crystals, 83 quadrupole couplings of various elements lay typically 10% from the measured ones, and within 25% four times in five, though small ones can be far off."}, "notes": ["The gradients are for atoms at rest. Vzz is the tensor's principal value of largest size. A coupling is the size of eQVzz/h, for the isotope's tabulated quadrupole moment Q (Stone, IAEA, INDC(NDS)-0833, 2021). The gradients are calculated with harder PAW data than usual, which can change the gradients at elements other than Np by about a tenth.", "Spin–orbit coupling is left out, which can move the gradients at and beside Np. In our tests it moved some heavy elements' by next to nothing, and Bi's in Bi₂Se₃ by over half.", "The remaining notes are on the crystal's structure and ground state.", "Where empty 5f levels set the gap, that in r²SCAN can be far narrower than a hybrid functional's, and we haven't tested it against measurement.", "With spin–orbit coupling a gap in r²SCAN is usually too narrow, so it needn't be nearer the real one than the gap without."], "values": {"sites": {"Ba": {"Vzz_1e21_V_per_m2": -11.8, "asymmetry": 0.0, "isotope": "137Ba", "quadrupole_coupling_size_MHz": 67.5, "highest_NQR_line_MHz": 33.7}, "Al": {"Vzz_1e21_V_per_m2": -0.41, "asymmetry": 0.0, "isotope": "27Al", "quadrupole_coupling_size_MHz": 1.45, "highest_NQR_line_MHz": 0.435}, "Np": {"Vzz_1e21_V_per_m2": 25.2, "asymmetry": 0.0, "Vzz_axis": "along c"}, "O": {"Vzz_1e21_V_per_m2": 2.62, "asymmetry": 0.23, "isotope": "17O", "quadrupole_coupling_size_MHz": 1.62, "highest_NQR_line_MHz": 0.482}}}, "structure": {"cell": {"a": 5.257, "c": 5.779}, "sites": [["Ba", "1a", 0, 0, 0], ["Al", "1d", "1/3", "2/3", 0.5], ["Np", "1f", "2/3", "1/3", 0.5], ["O", "6l", 0.0134, 0.3881, 0.6878]], "relaxed_in": "r²SCAN", "starting_structure": "a calculated one from the Alexandria database"}, "ground_state": {"method": "r²SCAN", "program": "dft", "energy_above_hull_meV_per_atom": 142, "magnetic_order": "none"}, "run_times": {"this_property": ["r²SCAN single point with electric field gradients (9 atoms, 7×7×7 k-mesh, 800 eV cutoff): 55 s on 4 vCPUs (Intel Xeon)."]}}